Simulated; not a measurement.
{"formula": "Co3InSn5", "space_group": "P6/mmm", "property": "plasma frequency and Fermi velocity", "method": {"name": "r²SCAN", "program": "The DFT code and BoltzTraP2 26.3.1", "known_error": "In our tests on 28 metals, its plasma frequencies missed the measured ones by 13% in the median and were mostly too high, most of all in the magnets Fe and FeSn, at 1.7 and 2.6 times the measured."}, "notes": ["BoltzTraP2 interpolated the bands from 1352 irreducible k-points. The sums over the Fermi surface are at 300 K, without spin–orbit coupling, averaged over magnetic domains. The plasma frequency is Drude's, unscreened. All electrons are taken to have one mean free path λ, which isn't calculated. Correlations that make electrons heavier are left out.", "These are the figures of the magnetic order that is given, and can change much with that order.", "The remaining notes are on the crystal's structure and ground state.", "r²SCAN puts the magnetic metals Cr, Fe and Co too low in energy beside many of their compounds, so one that has been made can seem unstable, most of all where that element is among its competing phases. r²SCAN puts grey tin, the reference for Sn, about 0.1 eV per atom too far below white tin, the metal (against the real difference in Mehl et al., arXiv:2010.07168). So a metal's formation energy can be about 0.1 eV too high for each Sn atom, as our fit to measured intermetallics also finds, with a wide scatter. That changes its energy above the hull only where elemental Sn is a competing phase.", "r²SCAN can give a metal moments that are too large, or that the real one lacks, and can choose the wrong order."], "caution": "The crystal's structure or ground state is in some doubt; see the notes after the results.", "values": {"plasma_frequency_eV": 3.95, "rms_fermi_velocity_1e5_m_per_s": 4.42, "resistivity_times_mean_free_path_1e-16_ohm_m2": 15.3, "lowest_plasma_frequency_eV": 3.77, "highest_plasma_frequency_eV": 4.28, "resistivity_times_mean_free_path_along_best_axis_1e-16_ohm_m2": 13.6, "resistivity_times_mean_free_path_along_worst_axis_1e-16_ohm_m2": 16.3, "spin_polarisation_of_current_percent": 14}, "structure": {"cell": {"a": 5.244, "c": 7.778}, "sites": [["Co", "3f", 0.5, 0, 0], ["In", "1b", 0, 0, 0.5], ["Sn", "1a", 0, 0, 0], ["Sn", "4h", "1/3", "2/3", 0.282]], "relaxed_in": "r²SCAN", "starting_structure": "a calculated one from the Open Quantum Materials Database"}, "ground_state": {"method": "r²SCAN", "program": "dft", "energy_above_hull_meV_per_atom": 147, "magnetic_order": "ferrimagnetic"}, "notes_on_the_results": {"notes": ["The plasma frequency is 3.77 eV in the ab plane and 4.28 along c, with a root mean square of 3.95.", "The resistivity times λ is 16.3 × 10⁻¹⁶ Ω m² in the ab plane and 13.6 along c, with a harmonic mean of 15.3.", "The mean plasma frequency is 2.98 eV for the majority spin and 2.59 eV for the minority spin, which add in squares. In these sums the two spins have 0.30 and 0.33 states per eV and atom, with root-mean-square velocities of 4.83 and 4.00 × 10⁵ m/s. With one relaxation time, the current's spin polarisation is 14%, in favour of the majority spin.", "The remaining notes are on the crystal's structure and ground state.", "In its magnetic order, a distortion strains the crystal by up to 2.0% and shifts atoms by up to 0.03 Å, which is averaged out in the structure that is given."]}, "run_times": {"this_property": ["r²SCAN single point with band energies, 8 runs (9 atoms, 600 k-points, spin-polarised): from 23 s (bands at 320 k-points) to 38 s (bands at 676 k-points) on 16 vCPUs (AMD EPYC), summing to 3.9 min.", "BoltzTraP2, band interpolation and Boltzmann transport, 4 runs (9 atoms): from 7 s (16 bands, 75 irreducible k-points) to 19 s (17 bands, 1,352 irreducible k-points) on 4 vCPUs (Intel Xeon), summing to 45 s.", "Together these used 66 vCPU-minutes."]}}